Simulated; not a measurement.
{"formula": "La4N2S3", "space_group": "C2/m", "property": "band gap", "method": {"name": "HSE06, without phonons or spin–orbit coupling, but for the values that name the coupling", "program": "dft", "known_error": "In our tests on 150 semiconductors to which it gave 1 to 4 eV, HSE06 missed the measured gap by 0.3 eV on average, and was up to about 1 eV too narrow in ionic ones."}, "notes": ["Coordinates of k are in the reciprocal axes of the conventional cell."], "caution": "The crystal's structure or ground state is in some doubt; see the notes after the results.", "values": {"band_gap_eV": 2.17, "gap_type": "indirect", "valence_top_at": "zone-boundary point k = (1, 0, −0.5)", "conduction_bottom_at": "zone-boundary point k = (1, 0, −1)", "least_direct_gap_eV": 2.22, "least_direct_gap_at": "zone-boundary point k = (1, 0, −0.5)", "band_gap_with_spin_orbit_eV": 2.17}, "structure": {"cell": {"a": 13.697, "b": 4.08, "c": 10.652, "beta": 131.17}, "sites": [["La", "4i", 0.2555, 0, 0.3609], ["La", "4i", 0.4365, 0, 0.1384], ["N", "4i", 0.349, 0, 0.6434], ["S", "2a", 0, 0, 0], ["S", "4i", 0.1597, 0, 0.7729]], "relaxed_in": "r²SCAN+rVV10", "starting_structure": "a calculated one from the Open Quantum Materials Database"}, "ground_state": {"method": "r²SCAN+rVV10", "program": "dft", "energy_above_hull_meV_per_atom": 15, "band_gap_eV": 1.61, "magnetic_order": "none"}, "notes_on_the_results": {"notes": ["Spin–orbit coupling doesn't change the gap in r²SCAN on this structure, and so is taken not to change HSE06's.", "The remaining notes are on the crystal's structure and ground state.", "The crystal lies 15 meV per atom above another structure of this formula, one from the Materials Project in space group Pnnm."]}, "run_times": {"this_property": ["HSE06 single point with band energies (9 atoms, 60 k-points, bands at 5 k-points): 25 s on 16 vCPUs (AMD EPYC).", "r²SCAN single point, 2 runs (9 atoms): 8 s (48 k-points) and 16 s (180 k-points) on 4 vCPUs (AMD EPYC).", "r²SCAN single point with band energies, 2 runs (9 atoms, 48 k-points): 12 s (bands at 23 k-points) and 22 s (bands at 90 k-points) on 4 vCPUs (AMD EPYC).", "r²SCAN+SOC single point with band energies (9 atoms, 48 k-points, with a search for the band edges over many further k-points): 14 s on 16 vCPUs (AMD EPYC).", "Together these used 14 vCPU-minutes.", "Of these, the runs added for a study of the band edges with spin–orbit coupling (methods run: r²SCAN, r²SCAN+SOC) used 7.6 vCPU-minutes.", "A calculation may also rest on runs that weren't added for it."]}}